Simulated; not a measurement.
{"formula": "Li8NpSe6", "space_group": "R-3", "property": "relaxed structure and formation energy", "method": {"name": "r²SCAN", "program": "dft", "known_error": "On compounds of Pa to Cm in our tests, with or without rVV10, it missed over 50 measured formation enthalpies by 0.07 to 0.08 eV per atom and 147 volumes by 2.2% on average."}, "notes": ["A learned potential took the relaxation's first steps, and DFT finished it. No distortion of lower symmetry was looked for, except any that an order of spins or orbitals brings, so the crystal may be unstable against one.", "The values with spin–orbit coupling rest on a further run, with no atom moved and the spins started along c. All the others leave it out. With Pa to Cm we haven't tested the coupling's effect on the formation energy against measurement, and it can differ much between functionals and between programs.", "The hull is built from a list of measured and predicted phases of these elements, in the same method. Most of those were relaxed by a learned potential and then loosely by DFT, which in a few left the potential's cell as it was.", "In our tests the cohesive energies of Th to Cm missed by up to 1 eV per atom.", "A label such as Li1 counts that element's sites, in the structure's order.", "The formation energy is relative to bcc Li, α-Np and trigonal Se.", "Our list of phases has no other structure of this formula, so none was compared.", "A partly filled 5f shell has several states in r²SCAN, and a calculation can end in one that is up to 0.1 eV per atom above the lowest, with another gap and another ranking of the magnetic orders.", "The moments on neptunium are the spins alone, without the orbital moment, which opposes the spin and is usually as large or larger. The real moments on neptunium, and their order, may be quite different, or they may vanish.", "Neptunium has no stable isotope, so this crystal is radioactive.", "With spin–orbit coupling a gap in r²SCAN is usually too narrow, so it needn't be nearer the real one than the gap without.", "r²SCAN can choose the wrong magnetic order, or give one to a crystal that really has none."], "caution": "Some of these results are doubtful; see the notes after them.", "structure": {"cell": {"a": 7.174, "c": 20.128}, "sites": [["Li", "6c", 0, 0, 0.3365], ["Li", "18f", 0.0078, 0.3497, 0.877], ["Np", "3a", 0, 0, 0], ["Se", "18f", 0.0053, 0.3263, 0.0806]], "relaxed_in": "r²SCAN", "before_relaxation": {"source": "a calculated one from the Alexandria database", "space_group": "R-3", "cell": {"a": 7.206, "c": 20.139}, "sites": [["Li", "6c", 0, 0, 0.3364], ["Li", "18f", 0.0076, 0.3487, 0.8772], ["Np", "3a", 0, 0, 0], ["Se", "18f", 0.0053, 0.3267, 0.0802]]}}, "values": {"formation_energy_eV_per_atom": -1.478, "energy_above_hull_meV_per_atom": 3, "cohesive_energy_eV_per_atom": 3.62, "band_gap_eV": 1.48, "gap_is_direct": false, "least_direct_gap_eV": 1.55, "density_g_per_cm3": 4.26, "volume_Å3_per_atom": 19.94, "magnetic_order": "antiferromagnetic", "kind_of_order_is_decided_in_this_method": true, "net_moment_μB_per_formula_unit": 0.0, "formation_energy_with_spin_orbit_eV_per_atom": -1.475, "band_gap_with_spin_orbit_eV": 1.35, "dimensions_of_bonding": 3, "is_polar": false, "nearest_neighbours_Å": {"Li–Se": 2.52, "Np–Se": 2.83}, "neighbours": {"Li1": "6 Se (3 at 2.86 and 3 at 2.98 Å) [LiSe₆ octahedron, angles 86 to 93°]", "Li2": "4 Se at 2.52 to 2.61 Å [LiSe₄ tetrahedron, angles 104 to 114°]", "Np": "6 Se at 2.83 Å [NpSe₆ octahedron]", "Se": "6 Li at 2.52 to 2.98 Å and 1 Np at 2.83 Å"}, "shortest_distances_of_other_pairs_Å": {"Li–Li": 2.97, "Li–Np": 3.5}, "lowest_mixture_of_other_formulas": [{"formula": "Li2Se", "space_group": "Fm-3m", "share_of_atoms": 0.8, "formation_energy_eV_per_atom": -1.429, "structure_is_from": "the Materials Project"}, {"formula": "NpSe2", "space_group": "Pbcm", "share_of_atoms": 0.2, "formation_energy_eV_per_atom": -1.69, "structure_is_by_analogy": true}], "energy_above_that_mixture_meV_per_atom": 3}, "notes_on_the_results": {"notes": ["Through its 6 Se, Li1 shares edges with 9 Li and 3 Np, and corners with 12 Li (Li–Se–Li 123 to 166°). Through its 4 Se, Li2 shares edges with 5 Li and 1 Np, and corners with 10 Li (Li–Se–Li 104 to 166°) and 2 Np. Through its 6 Se, Np shares edges with 12 Li, and corners with 12 Li.", "The spins lie 7.2 Å or more apart and hardly couple, so they would be paramagnetic at all but the lowest temperatures.", "Its gap is called direct or indirect in the zone of the magnetic cell, which is twice as large as the crystal's primitive cell and folds its bands. r²SCAN puts the filled 5f levels of neptunium too high and the empty ones too low, so the real gap may be much wider than r²SCAN's.", "Its band edges weren't searched for again with spin–orbit coupling, so its gap with that may be too wide."]}, "run_times": {"relaxation_and_ground_state": ["The learned potential PET-OMat, first guess at the structure, which DFT may not use (15 atoms): 11 s on 4 vCPUs (AMD EPYC).", "r²SCAN single point, 3 runs (15 atoms, spin-polarised): from 28 s (50 k-points, light settings) to 47 s (50 k-points) on 4 vCPUs (Intel Xeon), summing to 1.9 min.", "r²SCAN single point, 6 runs (spin-polarised): from 10 s (30 atoms, 25 k-points, light settings) to 92 s (30 atoms, 100 k-points) on 16 vCPUs (Intel Xeon), summing to 4.8 min.", "r²SCAN relaxation (15 atoms, 50 k-points, spin-polarised, 5 steps): 49 s on 16 vCPUs (AMD EPYC).", "r²SCAN single point with band energies, 3 runs (30 atoms, spin-polarised): from 61 s (12 k-points, bands at 11 k-points) to 3.6 min (100 k-points, bands at 59 k-points) on 16 vCPUs (Intel Xeon), summing to 7.6 min.", "r²SCAN+SOC single point with band energies (30 atoms, 12 k-points, bands at 11 k-points): 7.7 min on 16 vCPUs (Intel Xeon).", "Together these used 5.7 vCPU-hours."]}}